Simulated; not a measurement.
{"formula": "MgZrS3", "space_group": "P2_1/m", "property": "spin–orbit splittings at the band edges", "method": {"name": "r²SCAN with spin–orbit coupling", "program": "dft", "known_error": "In our tests on 11 semiconductors with no atom heavier than tellurium, r²SCAN's split-off energies were typically 5% under the measured ones (in Carrier and Wei, arXiv:cond-mat/0403409), while its gaps are usually too narrow, and its spin splittings have had only one test against measurement (Sakano et al., arXiv:1205.3005)."}, "notes": ["The bands, and so the gap, were made self-consistent with spin–orbit coupling, with no atom moved.", "The crystal has an inversion, which with time reversal keeps every level twofold, so no band's spins are split.", "The remaining notes are on the crystal's structure and ground state.", "The gap in r²SCAN is typically 20 to 30% too narrow, by our tests."], "values": {"r²SCAN_gap_without_the_coupling_eV": 1.42, "r²SCAN_gap_with_the_coupling_eV": 1.41, "valence_top_at": "Γ", "conduction_bottom_at": "Γ", "valence_spin_splitting_meV": 0, "valence_spin_splitting_coefficient_α_eV_Å": 0, "conduction_spin_splitting_meV": 0, "conduction_spin_splitting_coefficient_α_eV_Å": 0}, "structure": {"cell": {"a": 6.507, "b": 3.72, "c": 9.065, "beta": 101.44}, "sites": [["Mg", "2e", 0.2179, 0.25, 0.4615], ["Zr", "2e", 0.3468, 0.25, 0.8341], ["S", "2e", 0.5428, 0.25, 0.3427], ["S", "2e", 0.7291, 0.25, 0.9954], ["S", "2e", 0.9925, 0.25, 0.6717]], "relaxed_in": "r²SCAN", "starting_structure": "a calculated one from the Alexandria database"}, "ground_state": {"method": "r²SCAN", "program": "dft", "energy_above_hull_meV_per_atom": 46, "magnetic_order": "none"}, "notes_on_the_results": {"notes": ["Without the coupling, neither edge is a threefold level that lies clear of the other bands, so no split-off energy is given."]}, "run_times": {"this_property": ["r²SCAN+SOC single point with band energies (10 atoms, 48 k-points, with a search for the band edges over many further k-points): 13 s on 16 vCPUs (AMD EPYC)."]}}